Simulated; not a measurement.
{"material": "amorphous Si₇₁C₂₃O₆ at 2.424 g/cm³", "nominal_atomic_percent": {"C": 23.0, "O": 6.0, "Si": 71.0}, "how_its_cells_were_made": "Learned potentials (NEPs) cooled 6 melts of about 100 atoms (starting temperature 3100 to 3600 K) at 6.8 to 120 K/ps, at the stated density. Of several coolings of each, the amorphous one of lowest energy was annealed by the learned potential PET-MAD. The amorphous ones were 6 from the NEP fitted to PBEsol. VASP, in r²SCAN+rVV10 without spin, then relaxed each glass's atoms at 0 K. Springs hindered gas molecules from forming while it was hot, and O from bonding to C or H. The density is an input. So fast a quench leaves far more dangling bonds than a real film has, and the composition may really crystallise or unmix.", "cell": "Number 1 of 6. One cell's values scatter about the glass's.", "atoms_in_the_cell": {"C": 23, "O": 6, "Si": 71}, "structure": {"method": "A learned potential's quench, last relaxed in r²SCAN+rVV10 by our DFT code.", "cubic_cell_side_angstrom": 11.747, "positions_angstrom": {"C": [[4.81, 7.33, 0.06], [8.97, 1.64, 6.04], [6.4, 2.23, 4.82], [2.51, 9.27, 8.9], [4.09, 3.3, 6.32], [1.47, 2.04, 5.36], [2.46, 4.94, 4.17], [8.85, 0.25, 10.76], [6.88, 3.07, 2.29], [4.02, 0.39, 5.86], [4.05, 2.43, 3.29], [9.29, 7.21, 2.9], [8.59, 4.51, 7.52], [8.8, 4.43, 4.43], [11.4, 5.99, 4.79], [0.43, 6.24, 1.92], [8.99, 7.3, 6.06], [1.67, 4.79, 7.02], [8.78, 6.85, 9.37], [11.14, 10.24, 9.3], [5.52, 5.0, 4.38], [11.71, 3.5, 2.97], [10.87, 11.37, 0.68]], "O": [[9.74, 6.12, 0.23], [10.92, 3.72, 6.25], [10.86, 0.98, 4.04], [10.97, 6.06, 7.63], [9.36, 9.17, 11.22], [4.58, 4.88, 1.77]], "Si": [[7.15, 1.22, 6.1], [3.98, 7.72, 3.29], [3.99, 4.42, 9.57], [0.67, 0.97, 6.81], [1.83, 0.54, 10.56], [10.03, 10.24, 7.77], [0.71, 5.15, 3.46], [9.73, 9.11, 3.34], [4.53, 2.04, 5.11], [10.18, 8.81, 5.75], [10.32, 6.11, 1.77], [0.75, 5.84, 10.12], [4.07, 4.33, 3.36], [5.94, 9.32, 7.21], [6.76, 2.37, 9.34], [6.27, 4.38, 1.08], [7.0, 3.86, 4.07], [9.16, 1.02, 4.13], [4.68, 6.72, 10.02], [5.9, 11.11, 3.29], [2.6, 6.83, 4.89], [4.12, 10.19, 8.73], [8.6, 2.3, 2.14], [4.88, 9.23, 0.5], [3.73, 6.44, 1.29], [7.04, 7.35, 6.18], [0.42, 7.76, 4.7], [3.87, 1.08, 11.68], [1.97, 11.2, 2.96], [9.94, 1.59, 9.82], [9.95, 5.72, 10.38], [2.23, 0.19, 5.25], [1.76, 4.12, 8.81], [5.63, 11.11, 5.67], [11.67, 1.24, 11.64], [1.05, 8.04, 2.29], [4.78, 2.78, 8.02], [1.17, 10.29, 9.47], [9.51, 6.22, 4.55], [11.71, 5.19, 6.45], [3.97, 9.9, 2.55], [5.15, 10.99, 10.76], [10.15, 10.57, 10.81], [3.03, 6.18, 7.04], [0.95, 3.0, 1.34], [6.68, 7.81, 0.34], [11.61, 10.16, 2.01], [8.23, 8.41, 10.24], [1.53, 5.41, 0.61], [3.85, 0.65, 7.77], [8.22, 10.85, 2.87], [6.98, 5.98, 9.71], [9.88, 4.03, 2.8], [2.36, 3.68, 5.73], [0.22, 2.16, 4.11], [6.02, 6.82, 4.07], [5.18, 3.02, 11.04], [4.98, 4.91, 6.2], [7.75, 9.99, 8.53], [7.49, 6.79, 2.25], [7.21, 0.08, 9.86], [9.27, 3.56, 6.07], [2.82, 1.59, 2.08], [1.87, 1.73, 8.6], [6.82, 5.26, 7.51], [9.07, 0.32, 0.91], [9.32, 6.31, 7.64], [2.63, 7.44, 9.03], [8.78, 3.71, 9.36], [10.13, 0.79, 7.36], [5.79, 1.74, 3.03]]}}, "density": {"method": "It's an input.", "g_per_cm3": 2.42}, "pressure": {"method": "The static pressure at that density, in r²SCAN+rVV10 by our DFT code.", "known_error": "It was within 1.5 GPa of VASP's in 19 films. It depends on the quench, and isn't a prediction of a deposited film's stress.", "gpa": -4.1}, "thermal_conductivity": {"method": "Calculated by the harmonic theory of Allen and Feldman, in r²SCAN+rVV10 without spin, by our plane-wave PAW DFT code. That relaxed the cell's atoms again at its volume, to 0.003 eV/Å, and found its force constants by perturbation theory, at 500 eV and the k-point (¼, ¼, ¼). They were interpolated to 4×4×4 wavevectors. The long-ranged forces of the Born charges are left out in this cell, where the filled and empty levels at that k-point, which may be a defect's, lie within 0.5 eV, and the levels there are smeared by 0.05 eV. A mode's diffusivity sums its couplings to the others by the heat flux, and we gave that sum's delta function a Gaussian's standard deviation of 1.3 meV, which is four spacings of the lower half of the modes. The modes have Bose–Einstein statistics, and the structure is frozen at every temperature. Anharmonicity, the long free paths of sound waves, any electrons' heat and a film's interfaces are left out.", "known_error": "It failed its check, and can read far too low. For 17 films of silicon nitride, silicon and carbon at room temperature, it gave a median 0.7 of the measured value, and 0.4 to 1.0 for eight in ten. It told them apart no better than one constant does. Hydrogenated silicon came out at a third of the measured value, and a bulk diamond-like carbon at under a tenth. Three carbon films read 0.8 to 1.5 at room temperature, and 0.4 to 0.9 at 100 K.", "cautions": ["Some of these results are doubtful; see the notes after them."], "at_300_k_w_per_m_k": 0.781, "along_x_y_and_z_at_300_k_w_per_m_k": [0.924, 0.686, 0.732], "by_temperature_w_per_m_k": {"100 K": 0.41, "150 K": 0.577, "200 K": 0.678, "250 K": 0.741, "300 K": 0.781, "400 K": 0.826, "500 K": 0.849, "600 K": 0.863}, "notes_on_the_results": {"cautions": ["In this cell, halving or doubling the Gaussian changes the value at 100 K by 16%."]}}, "run_times": ["r²SCAN+rVV10 relaxation, perturbation theory and Allen–Feldman sums in our DFT code (100 atoms): 647 s on 16 vCPUs (AMD EPYC)."]}